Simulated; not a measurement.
{"material": "amorphous Si₅₅Y₄₀B₅ oxynitride with 43% N", "nominal_atomic_percent": {"B": 2.03, "N": 25.53, "O": 33.84, "Si": 22.35, "Y": 16.25}, "how_its_cells_were_made": "The learned potential PET-MAD-S 1.6 cooled 6 melts of about 100 atoms (starting temperature 4100 to 4500 K) at 110 to 120 K/ps, with its pressure corrected to DFT's, to 45% of their starting temperature, and then to 300 K in a few ps. VASP, in r²SCAN+rVV10 without spin, then relaxed each glass's atoms and volume at 0 K. Springs kept the hot anions from pairing. So fast a quench leaves more disorder than a real glass has, and the composition may really crystallise or unmix.", "caution": "Some of these results are doubtful; see the notes after them.", "cell": "Number 5 of 6. One cell's values scatter about the glass's.", "atoms_in_the_cell": {"B": 2, "N": 25, "O": 33, "Si": 21, "Y": 17}, "structure": {"method": "A learned potential's quench, last relaxed in r²SCAN+rVV10 by our DFT code.", "cubic_cell_side_angstrom": 10.779, "positions_angstrom": {"B": [[3.09, 8.03, 9.88], [3.02, 10.13, 3.58]], "N": [[7.24, 0.97, 1.29], [5.28, 0.31, 10.15], [9.32, 4.84, 7.6], [4.9, 9.36, 7.8], [1.13, 2.69, 2.62], [3.82, 0.59, 6.12], [6.88, 8.74, 9.72], [1.99, 7.57, 9.39], [8.98, 10.23, 6.78], [10.45, 5.26, 5.15], [8.44, 10.26, 3.62], [4.93, 6.32, 3.15], [3.47, 1.71, 0.89], [9.49, 7.59, 6.62], [8.87, 9.54, 0.75], [4.25, 8.51, 10.39], [0.15, 5.4, 9.86], [0.82, 9.35, 6.85], [8.16, 0.46, 9.32], [2.13, 6.12, 3.85], [3.64, 4.03, 2.31], [2.98, 0.82, 3.58], [8.6, 4.5, 10.65], [0.48, 1.2, 5.01], [6.46, 6.99, 7.53]], "O": [[8.41, 2.09, 6.81], [2.69, 4.94, 8.92], [0.68, 10.74, 2.61], [3.7, 9.48, 2.56], [6.1, 4.33, 1.24], [3.66, 6.85, 7.05], [7.59, 6.57, 1.37], [10.73, 1.98, 10.74], [9.76, 9.09, 9.1], [0.97, 6.16, 7.33], [6.16, 6.02, 10.13], [0.2, 7.74, 3.95], [4.15, 2.65, 9.22], [6.41, 9.4, 2.09], [6.35, 10.4, 5.75], [1.96, 3.8, 0.39], [0.62, 8.53, 0.87], [8.56, 6.74, 9.38], [3.26, 6.45, 1.3], [5.64, 3.92, 7.6], [10.54, 1.45, 7.99], [6.65, 2.63, 9.74], [3.85, 3.12, 5.02], [10.6, 5.77, 2.3], [2.42, 0.77, 9.28], [2.26, 9.33, 4.38], [7.46, 3.42, 4.61], [1.7, 3.08, 7.07], [7.25, 6.6, 4.69], [5.25, 5.23, 5.43], [5.47, 1.53, 3.91], [5.86, 1.24, 7.64], [5.21, 7.99, 5.42]], "Si": [[4.0, 1.55, 4.76], [10.17, 6.04, 6.65], [0.37, 6.07, 3.83], [5.19, 10.76, 6.81], [7.86, 10.24, 2.0], [5.3, 9.48, 9.49], [1.24, 1.28, 3.5], [6.99, 7.12, 9.1], [5.62, 6.59, 4.62], [5.65, 2.59, 8.47], [8.39, 9.63, 9.89], [10.05, 9.01, 7.41], [7.23, 5.21, 0.51], [5.02, 7.75, 7.08], [3.76, 1.24, 10.11], [3.38, 5.64, 2.79], [6.99, 1.16, 10.42], [1.46, 6.06, 8.96], [9.34, 5.21, 9.28], [2.52, 2.92, 1.7], [8.98, 0.87, 7.76]], "Y": [[3.51, 4.47, 6.75], [10.49, 9.88, 4.55], [9.73, 7.21, 0.73], [7.64, 8.6, 5.6], [1.72, 0.57, 6.97], [0.16, 10.65, 0.47], [1.24, 2.87, 9.23], [7.58, 1.21, 4.88], [5.0, 0.43, 1.98], [1.95, 8.08, 2.37], [4.05, 4.65, 0.02], [7.32, 4.79, 6.3], [1.98, 7.75, 5.91], [10.51, 3.07, 6.08], [5.65, 3.86, 3.46], [5.55, 7.61, 1.37], [10.53, 3.81, 1.1]]}}, "density": {"method": "The volume that VASP's r²SCAN+rVV10 gave after the learned potential's quench.", "known_error": "It was 4% from the measured density (root mean square) in 45 oxide glasses and dense films.", "g_per_cm3": 3.98}, "thermal_conductivity": {"method": "Calculated by the harmonic theory of Allen and Feldman, in r²SCAN+rVV10 without spin, by our plane-wave PAW DFT code. That relaxed the cell's atoms again at its volume, to 0.003 eV/Å, and found its force constants by perturbation theory, at 500 eV and Γ. They were interpolated to 4×4×4 wavevectors, with the long-ranged forces of the Born charges. A mode's diffusivity sums its couplings to the others by the heat flux, and we gave that sum's delta function a Gaussian's standard deviation of 1.4 meV, which is four spacings of the lower half of the modes. The modes have Bose–Einstein statistics, and the structure is frozen at every temperature. Anharmonicity, the long free paths of sound waves, any electrons' heat and a film's interfaces are left out.", "known_error": "It usually reads low, and it failed its check on films. For about 55 bulk oxide glasses at room temperature, it gave a median 0.8 of the measured value, and 0.65 to 1.1 for eight in ten. About a quarter of those were measured as diffusivities, which we multiplied by our own heat capacities. For 19 oxide and nitride films the median was 0.8 too, but that range was 0.5 to 1.6, and it predicted the changes between one laboratory's films no better than assuming none. In–Zn and In–Ga–Zn oxides read 0.45 to 0.75, and no oxide of Hf or Zr could be checked. Other temperatures are nearly unchecked, and the cold values can be much lower still, as Si₃N₄'s was at 100 K.", "at_300_k_w_per_m_k": 0.758, "along_x_y_and_z_at_300_k_w_per_m_k": [0.728, 0.779, 0.767], "by_temperature_w_per_m_k": {"100 K": 0.373, "150 K": 0.52, "200 K": 0.625, "250 K": 0.702, "300 K": 0.758, "400 K": 0.832, "500 K": 0.877, "600 K": 0.905}}, "dielectric_response": {"method": "Perturbation theory in r²SCAN+rVV10 by our DFT code, on a shifted 2×2×2 mesh, with the ions' part from the harmonic modes at Γ. One soft mode can dominate that part in a cell.", "known_error": "These weren't themselves checked against measurements. In 356 oxide cells both constants were a median 2% above those of a method in VASP, whose static constant erred by about 25% against measured oxides. That one was 1.6 to 1.8 times too high for five of nine films with much La or Zr, and only 0.4 to 0.6 of the four highest measured constants, those of Nb₂O₅, SrTa₂O₆, LaLuO₃ and a bismuth borate.", "electronic_dielectric_constant": 3.82, "static_dielectric_constant": 12.4, "mean_born_charges_e": {"B": 1.89, "N": -2.46, "O": -2.16, "Si": 3.15, "Y": 3.72}}, "notes_on_the_results": {"caution": ["In this cell, as last relaxed in r²SCAN+rVV10 by our DFT code, boron has only two neighbours within 2 Å at 1 of 2 sites. The learned potential's fast quench often leaves such atoms, which a real glass needn't have. In r²SCAN+rVV10, cells with them typically have a harmonic mode at 1,800 to 2,100 cm⁻¹, which cells without them lack."]}, "run_times": ["r²SCAN+rVV10 relaxation, perturbation theory with a field and Allen–Feldman sums in our DFT code (98 atoms): 783 s on 16 vCPUs (AMD EPYC)."]}